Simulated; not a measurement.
{"formula": "Li2CoP4O12", "space_group": "C2/c", "property": "relaxed structure and formation energy", "method": {"name": "r²SCAN+U (U = 2.3 eV on Co)", "program": "dft", "known_error": "On oxides and halides with a U in our tests, it missed measured formation enthalpies by 0.03 eV per atom and volumes by 1% on average. Its competing phases and elements may have used any of our builds. Put on one zero, their energies agreed within 0.13 meV per atom in nine of ten, but about one magnetic run in fifty ended in another state."}, "notes": ["A learned potential took the relaxation's first steps, and DFT finished it. No distortion of lower symmetry was looked for, except any that an order of spins or orbitals brings, so the crystal may be unstable against one.", "The hull is built from a list of measured and predicted phases of these elements, in the same method. Most of those were relaxed by a learned potential and then loosely by DFT, which in a few left the potential's cell as it was.", "The energies of the metals with a U, and of O₂, F₂ and Cl₂, each have a shift that is fitted to measured formation enthalpies.", "A label such as P1 counts that element's sites, in the structure's order.", "The formation energy is relative to bcc Li, Co's fitted energy, black P (measured enthalpies usually start from red P or else from white P, which lies higher) and O₂'s fitted energy.", "The relaxed crystal is itself among the listed phases, one from the Materials Project.", "In our tests on oxides, the gap in r²SCAN with a U missed measured ones by 0.5 eV on average, and was about as often too wide as too narrow.", "r²SCAN+U can choose the wrong magnetic order, or give one to a crystal that really has none."], "caution": "Some of these results are doubtful; see the notes after them.", "structure": {"cell": {"a": 9.166, "b": 14.277, "c": 7.545, "beta": 102.55}, "sites": [["Li", "8f", 0.1623, 0.1534, 0.2453], ["Co", "4e", 0, 0.6283, 0.25], ["P", "8f", 0.1002, 0.1744, 0.6221], ["P", "8f", 0.1373, 0.4275, 0.1737], ["O", "4e", 0, 0.3895, 0.25], ["O", "4e", 0, 0.8687, 0.25], ["O", "8f", 0.0257, 0.1623, 0.4282], ["O", "8f", 0.1392, 0.4679, 0.6671], ["O", "8f", 0.1485, 0.3727, 0.0095], ["O", "8f", 0.1519, 0.2706, 0.6884], ["O", "8f", 0.2329, 0.1018, 0.6574]], "relaxed_in": "r²SCAN+U (U = 2.3 eV on Co)", "before_relaxation": {"source": "a calculated one from the Materials Project", "space_group": "C2/c", "cell": {"a": 9.282, "b": 14.376, "c": 7.644, "beta": 102.75}, "sites": [["Li", "8f", 0.1637, 0.1523, 0.246], ["Co", "4e", 0, 0.6282, 0.25], ["P", "8f", 0.1, 0.1737, 0.6234], ["P", "8f", 0.1362, 0.4284, 0.1729], ["O", "4e", 0, 0.3906, 0.25], ["O", "4e", 0, 0.87, 0.25], ["O", "8f", 0.0269, 0.1604, 0.4299], ["O", "8f", 0.1397, 0.4667, 0.6685], ["O", "8f", 0.1453, 0.3736, 0.0087], ["O", "8f", 0.1508, 0.2702, 0.6893], ["O", "8f", 0.2333, 0.1016, 0.6601]]}}, "values": {"formation_energy_eV_per_atom": -2.378, "energy_above_hull_meV_per_atom": 27, "band_gap_eV": 3.93, "gap_is_direct": false, "least_direct_gap_eV": 3.95, "density_g_per_cm3": 2.68, "volume_Å3_per_atom": 12.68, "magnetic_order": "ferromagnetic", "kind_of_order_is_decided_in_this_method": false, "net_moment_μB_per_formula_unit": 3.0, "dimensions_of_bonding": 3, "is_polar": false, "nearest_neighbours_Å": {"P–O": 1.48, "Li–O": 1.93, "Co–O": 2.06}, "neighbours": {"Li": "4 O (3 at 1.93 to 2.06 and 1 at 2.49 Å) [LiO₄, with angles of 77 to 136°; 1 more O at 2.88 Å]", "Co": "6 O (2 at 2.06 and 4 at 2.13 Å) [CoO₆ octahedron, angles 84 to 97°]", "P1 and P2": "4 O at 1.48 to 1.60 Å", "O1, O2 and O7": "2 P at 1.58 to 1.60 Å (134 to 140° apart)", "O3": "1 P at 1.48 Å and 2 Li at 1.93 and 2.06 Å", "O4": "1 P at 1.50 Å, 1 Co at 2.06 Å (P–O–Co 130°) and 1 Li at 2.49 Å", "O5": "1 P at 1.49 Å and 1 Co at 2.13 Å (P–O–Co 129°)", "O6": "1 P at 1.50 Å, 1 Li at 1.99 Å and 1 Co at 2.13 Å"}, "shortest_distances_of_other_pairs_Å": {"Li–Li": 2.99, "Li–Co": 3.11}, "lowest_mixture_of_other_formulas": [{"formula": "LiCoP3O9", "space_group": "P2_12_12_1", "share_of_atoms": 0.737, "formation_energy_eV_per_atom": -2.354, "structure_is_from": "the Materials Project"}, {"formula": "LiPO3", "space_group": "P2/c", "share_of_atoms": 0.263, "formation_energy_eV_per_atom": -2.547}], "energy_above_that_mixture_meV_per_atom": 27}, "notes_on_the_results": {"notes": ["The lowest orders that were compared lie within 1 meV per magnetic atom of each other, so in this method the crystal would order only below about 10 K, if at all, unless other pairs of spins couple more strongly.", "Through its 4 O, Li shares edges with 1 Li and 1 Co, and corners with 4 P. Through its 6 O, Co shares edges with 2 Li, and corners with 6 P. Through its 4 O, P1 shares corners with 3 Li, 1 Co and 2 P (P–O–P 134 to 136°). Through its 4 O, P2 shares corners with 1 Li, 2 Co and 2 P (P–O–P 136 to 140°).", "Another structure of this formula, one from the Materials Project in space group P2_1/c, lies 11 meV per atom below the crystal. That structure has a formation energy of −2.389 eV per atom and 11.4 Å³ per atom, and is listed with 76 atoms in its primitive cell. On its own mesh of k-points, that structure's gap is 3.8 eV in r²SCAN+U (a full calculation may find another magnetic order, and a gap that differs by about 1 eV).", "The magnetic order is undecided, since the lowest states are too close to rank with confidence.", "Occupations of the d shells' natural orbitals, out of 1 for each spin, with U = 2.3 eV on Co: Co, majority 1.00 × 3, 0.99 × 2 and minority 1.00, 0.99, 0.10, 0.09, 0.03.", "The electrons with a U may settle in several states, and this is the lowest that a search found in this cell.", "The band gap is indirect, from the zone-boundary point k = (0.5, 0.5, −0.5) to the zone-boundary point k = (0, 1, 0). Both edges of the gap belong to the minority spin. The least direct gap within one spin lies at the zone-boundary point k = (0.5, 0.5, −0.5). Here k is in the reciprocal axes of the conventional cell."]}, "run_times": {"relaxation_and_ground_state": ["The learned potential PET-OMat, first guess at the structure, which DFT may not use (38 atoms): 11 s on 4 vCPUs (Intel Xeon).", "r²SCAN+U single point, 18 runs (spin-polarised): from 6 s (38 atoms, 3×3×3 k-mesh) to 73 s (38 atoms, 96 k-points) on 16 vCPUs, summing to 7.8 min.", "r²SCAN+U single point, 3 runs (38 atoms, light settings): from 21 s (3×3×3 k-mesh) to 29 s (12 k-points, spin-polarised) on 4 vCPUs (Intel Xeon), summing to 77 s.", "r²SCAN+U search for the lowest filling of the orbitals, 2 runs (38 atoms, 6 k-points, spin-polarised, light settings): 55 s to 3.7 min each on 4 vCPUs (Intel Xeon).", "r²SCAN+U relaxation (38 atoms, 3×3×3 k-mesh, spin-polarised, 10 steps): 80 s on 16 vCPUs (Intel Xeon).", "r²SCAN+U single point with band energies, 2 runs (38 atoms, 96 k-points, spin-polarised): 23 s (bands at 27 k-points) and 1.8 min (bands at 46 k-points) on 16 vCPUs.", "Together these used 3.4 vCPU-hours."]}}